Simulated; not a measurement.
{"fragment": "RuF5", "formula": "RuF5", "covered_by": "Cl*, 6 in the cell, or 6.2 a nm²", "face": "CsCl-type RuSi(110)", "about": "Part of a network of reactions for the thermal atomic layer deposition of RuSi on itself. The slab was cut from the crystal at rev-vdW-DF2's lattice (a = 2.931 Å), and is 6.3 Å thick, with its lowest 50% of atoms held and Ru and Si outermost. In rev-vdW-DF2 it had the lowest surface energy of 8 endings of 5 low-index faces that aren't polar, each in its smallest cell, at chemical potentials midway between those of the film's equilibria with its two neighbouring solids. In rev-vdW-DF2's tests of this slab with Cl, CO and an adatom, a finer k-mesh than the energies' moved an energy of adsorption by up to 0.03 eV (1.5%), a wider cell (where the site was the same) by 0.02 eV (1.1%), and more held layers by 0.04 eV (2.2%), where the percentages are of those energies' mean size. The film is taken to be this form of the crystal, though it may grow in another, or be amorphous.", "method": "Plane-wave PAW DFT in our DFT code. rev-vdW-DF2 made the structures and vibrations, from starts that learned potentials proposed, and r²SCAN+rVV10, optB88-vdW and RPBE are single points on those structures. optB88-vdW is close kin to rev-vdW-DF2, so their agreement shows little. RPBE has no dispersion, so it binds large fragments too weakly, to the slab and to each other. A star marks what is adsorbed. Energies are electronic, with no zero-point energy unless they say so. PET-MAD ran with D3 dispersion. The slab is Ru32Si32, with its lowest 32 atoms held, in a cell of 0.97 nm² by 22.5 Å, with a dipole correction. Its k-mesh is 2×2 shifted for structures and 3×3 for energies, which are extrapolated from a Gaussian smearing of 0.2 eV. Each energy had a search for lower electronic states. rev-vdW-DF2's also tested for a magnet, and the other methods have spin only where it found one. In a bond or a structure the slab's atoms are marked (s) and the layer's (l), and z is from the slab's highest atom under the layer alone. Atoms count as bonded within 1.22 times the sum of their covalent radii plus 0.1 Å, and hollows of different stacking aren't told apart. Wavenumbers are with the slab held still, so by the reduced mass the stretch of a bond to one of its atoms is too low, by up to about half where that atom is much the lighter. The layer is held still too, so the stretch of a heavy atom's bond to one of its light atoms can be several times too low. The layer's copies are spectators, and whatever the equation names is added to them. Every structure has that same count, which stay whole on the slab but are arranged anew, and its energy is taken against the layer alone, as its own search arranged it, which needn't be the lowest way. What is added can squeeze the spectators into the rest of a small cell, which can cost more than on a wide face at this coverage. Only a metal atom that is added, bare or in a complex, may bond to spectators, and not if one of its ligands is their like. Any other bond to one counts as another species, and so as another step. Whether such a layer would form, or last at a process's temperature, isn't tested here.", "the_layer_alone_in_rev-vdW-DF2": {"copies_by_their_bonds": {"Cl to 1 Ru and 1 Si": 4, "Cl to 2 Ru and 1 Si": 2}}, "known_errors": ["Against 9 binding energies of H, O and small molecules on Ru, Rh and Ir, derived from measurements, the mean absolute error was 0.33 eV (29% of the mean size) in rev-vdW-DF2, 0.49 (43%) in r²SCAN+rVV10, 0.33 (29%) in optB88-vdW and 0.29 (25%) in RPBE. In rev-vdW-DF2, all of them were too strong. RPBE's error is mostly that of NH₃ and two alkanes, which it binds too weakly or not at all. In rev-vdW-DF2, 7 differences between them of over 0.2 eV (0.61 on average) were 25% off, and 100% had the right sign. So rev-vdW-DF2 missed our pass mark (0.2 eV and 25%, with differences under 50% off and 85% right in sign). Trends between faces are barely tested. No measured case had a halogen, a precursor or a large ligand, or was on Mo or a compound.", "In all 26 whole reactions that were checked against tabulated enthalpies (of metal halides, carbonyls and RuO₄), all four methods put the way from the gaseous precursor to the film too far uphill, by a mean 1.6 to 1.9 eV a molecule (47% to 57% of the mean size). Their spread doesn't show this error, and how it's shared among the steps is unknown.", "That check is of clean faces. Among spectators only two values were checked, water's binding among O on Ru and CO's barrier to burning among O on Rh (with 0.44 of a layer, against the measured 0.5), and the mean absolute error was 0.18 eV (20% of the mean size) in rev-vdW-DF2, 0.33 (37%) in r²SCAN+rVV10, 0.18 (21%) in optB88-vdW and 0.27 (30%) in RPBE. These are too few for a pass.", "A lower arrangement may exist. A fragment that is no step's reactant has seldom had such a start.", "Of 161 random states and tops on covered faces, a search twice as long from another seed found one lower by over 0.1 eV for 29 (18%), by 1.12 eV at most, and only a higher one for 25. It found one for 1 of the 2 that had none.", "In 14 random cases with no spin in the narrower cells, VASP's r²SCAN+rVV10 gave the saddles' heights over their two ends within 0.008 eV of this program's on average (1.0% of their mean size), and 0.04 eV at worst."], "search": "The learned potential PET-MAD relaxed 56 starts, and then 32 changes to the lowest. The starts brought the free molecule down onto the layer or into a hole in it, or took its poses from the clean face, so a lower form may lie behind a barrier. Some were set aside, as it broke up (1 start). Another learned potential relaxed the lowest again. DFT relaxed 5 of the proposed structures.", "reaction": "RuF5(g) → RuF5*", "its_energy_eV": {"covered": {"rev-vdW-DF2": -2.92, "r²SCAN+rVV10": -3.13, "optB88-vdW": -3.15, "RPBE": -0.67, "range": "2.48 eV, 101% of their mean size (0.23 eV without RPBE)", "signs": "agree"}, "clean": {"rev-vdW-DF2": -4.15, "r²SCAN+rVV10": -4.54, "optB88-vdW": -4.68, "RPBE": -3.16}}, "rise_from_the_clean_face_eV": {"rev-vdW-DF2": 1.24, "r²SCAN+rVV10": 1.42, "optB88-vdW": 1.52, "RPBE": 2.49, "range": "1.25 eV, 75% of their mean size (0.28 eV without RPBE)", "signs": "agree"}, "entrance": {"about": "A rough estimate of what it costs to get through the layer. PET-MAD pressed the molecule through the layer onto the slab and lifted it off in several ways, and DFT relaxed only the highest point of the lowest one or two, with the height of its centre held and springs that keep its bonds from stretching far, which can raise it. A point whose layer then moved by over 0.8 Å is passed over, so the easiest way in may be lower. It lay 2.8 Å from the slab. That is no saddle, it includes any rearranging of the layer, and the factor has no entropy. The layer moved by up to 0.7 Å in that relaxation, so a point further in may lie higher.", "above_the_free_molecule_eV": {"r²SCAN+rVV10": 0.4, "optB88-vdW": 0.02, "RPBE": 0.78, "signs": "too near zero to tell"}, "°C": [200, 300, 400], "log10_Boltzmann_factor": {"rev-vdW-DF2": [-1.7, -1.4, -1.2], "r²SCAN+rVV10": [-4.3, -3.5, -3.0], "optB88-vdW": [-0.2, -0.2, -0.1], "RPBE": [-8.3, -6.8, -5.8], "range": [8.1, 6.6, 5.7], "range_without_RPBE": [4.1, 3.3, 2.9]}}, "in_rev-vdW-DF2": {"bonded": "Ru to 2 Ru and 1 Si; F to 1 Ru (×2); F to 1 Si (×2)", "bonded_on_the_clean_face": "Ru to 1 Ru; F to 1 Si (×4)", "bonds_to_the_slab_Å": {"Ru1–Si(s)": [2.38], "Ru1–Ru(s)": [2.75, 2.79], "F2–Ru(s)": [2.17], "F4–Si(s)": [1.73], "F5–Si(s)": [1.75], "F6–Ru(s)": [2.13]}, "own_bonds_Å": {"Ru1–F2": 1.95, "Ru1–F3": 1.89, "Ru1–F4": 2.34, "Ru1–F5": 2.24, "Ru1–F6": 1.94}, "bader_charge_e": -2.11, "bader_charges_e": {"Ru1": 1.15, "F2": -0.56, "F3": -0.53, "F4": -0.81, "F5": -0.81, "F6": -0.55}, "work_function_eV": {"the_layer_alone": 5.64, "with_it": 6.41}, "to_the_nearest_spectators_Å": ["F2–Cl(l) 2.83", "F5–Cl(l) 2.84", "F6–Cl(l) 2.88"], "structure_Å": "Ru1 0.00 0.00 1.83; F2 1.92 0.32 1.94; F3 -0.38 0.13 3.67; F4 -2.08 -1.08 1.78; F5 0.02 2.24 1.95; F6 0.41 -1.89 1.92; Si(s) -0.79 0.67 -0.32; Ru(s) 0.26 -1.84 -0.21; Ru(s) 1.80 0.63 -0.21; Si(s) -2.28 -1.69 0.17; Si(s) 0.97 2.91 0.64; Cl(l) 4.69 -0.22 1.81; Cl(l) 2.71 3.13 2.10; Cl(l) 2.16 -4.18 1.87"}, "doubts": ["Some of these results are doubtful; see the notes after them."], "notes_on_the_results": {"doubts": ["RuF5*, with the layer, moves an atom of the slab by about 0.88 Å, so it doesn't simply lie on the face as that was cut.", "In rev-vdW-DF2 2 of 5 starts of RuF5* didn't stay as they were. The lowest of those became RuF4* + F*, 0.17 eV below the given state, which may be short-lived.", "In rev-vdW-DF2 1 of 5 starts of RuF5* on the clean face didn't stay as they were. The lowest of those became RuF4* + F*, 0.22 eV below the given state, which may be short-lived."]}, "run_times": ["a search for a fragment's layers with the learned potential PET-MAD (80 atoms): 1,948 s on 16 vCPUs (AMD EPYC).", "anneals by molecular dynamics, and relaxations with a learned potential, and not DFT (70 atoms): 118 s on one shared H100.", "relaxations with a learned potential, and not DFT, 2 runs (70 to 76 atoms): 1 s each on one shared H100.", "rev-vdW-DF2 relaxation of a slab in our DFT code, 10 runs (70 to 76 atoms): 57 to 132 s each on 16 vCPUs (AMD EPYC, Intel Xeon).", "rev-vdW-DF2 single point on a slab in our DFT code, with a search for lower electronic states, 6 runs (70 to 76 atoms): 21 to 328 s each on 16 vCPUs (AMD EPYC, Intel Xeon).", "a search for a fragment's poses with the learned potential PET-MAD (70 atoms): 726 s on 16 vCPUs (Intel Xeon).", "a search for a fragment's poses among spectators with the learned potential PET-MAD (76 atoms): 471 s on 16 vCPUs (AMD EPYC).", "r²SCAN+rVV10 single point on a slab in our DFT code, with a search for lower electronic states, 4 runs (70 to 76 atoms): 97 to 534 s each on 16 vCPUs (AMD EPYC, Intel Xeon).", "optB88-vdW single point on a slab in our DFT code, with a search for lower electronic states, 4 runs (70 to 76 atoms): 43 to 415 s each on 16 vCPUs (AMD EPYC, Intel Xeon).", "RPBE single point on a slab in our DFT code, with a search for lower electronic states, 4 runs (70 to 76 atoms): 24 to 332 s each on 16 vCPUs (AMD EPYC, Intel Xeon).", "rev-vdW-DF2 force constants of an adsorbate by finite differences in our DFT code (76 atoms): 345 s on 16 vCPUs (AMD EPYC).", "rev-vdW-DF2 relaxation with a molecule's height held in our DFT code, with the learned potential PET-MAD choosing the steps, 2 runs (76 atoms): 361 to 1,263 s each on 16 vCPUs (AMD EPYC, Intel Xeon)."]}